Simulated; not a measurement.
{"formula": "Ba2Ag4Sn5", "space_group": "Immm", "property": "relaxed structure and formation energy", "method": {"name": "r²SCAN", "program": "dft", "known_error": "On alloys and other crystals with few anions or none in our tests, it missed measured formation enthalpies by 0.05 eV per atom and volumes by 1.5% on average. Its competing phases and elements may have used any of our builds. Put on one zero, their energies agreed within 0.13 meV per atom in nine of ten, but about one magnetic run in fifty ended in another state."}, "notes": ["A learned potential took the relaxation's first steps, and DFT finished it. No distortion of lower symmetry was looked for, except any that an order of spins or orbitals brings, so the crystal may be unstable against one.", "The values with spin–orbit coupling rest on a further run, with no atom moved. All the others leave it out.", "The hull is built from a list of measured and predicted phases of these elements, in the same method. Most of those were relaxed by a learned potential and then loosely by DFT, which in a few left the potential's cell as it was.", "In our tests the cohesive energies of 22 transition metals missed by 0.4 eV per atom on average, and a compound carries its elements' errors in proportion.", "The states at the Fermi level are averaged over about 0.1 eV.", "A label such as Sn1 counts that element's sites, in the structure's order.", "The formation energy is relative to bcc Ba, fcc Ag and grey Sn.", "Our list of phases has no other structure of this formula, so none was compared.", "r²SCAN puts grey tin, the reference for Sn, about 0.1 eV per atom too far below white tin, the metal (against the real difference in Mehl et al., arXiv:2010.07168). So a metal's formation energy can be about 0.1 eV too high for each Sn atom, as our fit to measured intermetallics also finds, with a wide scatter. That changes its energy above the hull only where elemental Sn is a competing phase."], "structure": {"cell": {"a": 6.388, "b": 9.318, "c": 10.004}, "sites": [["Ba", "4g", 0, 0.2328, 0], ["Ag", "8l", 0, 0.2427, 0.3504], ["Sn", "2b", 0, 0.5, 0.5], ["Sn", "8m", 0.2484, 0, 0.2781]], "relaxed_in": "r²SCAN", "before_relaxation": {"source": "a calculated one from the Alexandria database", "space_group": "Immm", "cell": {"a": 6.534, "b": 9.437, "c": 9.785}, "sites": [["Ba", "4g", 0, 0.2227, 0], ["Ag", "8l", 0, 0.2421, 0.3487], ["Sn", "2b", 0, 0.5, 0.5], ["Sn", "8m", 0.2558, 0, 0.2918]]}}, "values": {"formation_energy_eV_per_atom": -0.28, "energy_above_hull_meV_per_atom": 117, "cohesive_energy_eV_per_atom": 3.18, "band_gap_eV": 0.0, "states_at_fermi_level_per_eV_per_atom": 0.42, "unenhanced_sommerfeld_coefficient_mJ_per_K2_per_mol_of_atoms": 0.98, "density_g_per_cm3": 7.25, "volume_Å3_per_atom": 27.07, "magnetic_order": "none", "formation_energy_with_spin_orbit_eV_per_atom": -0.28, "band_gap_with_spin_orbit_eV": 0.0, "states_at_fermi_level_with_spin_orbit_per_eV_per_atom": 0.4, "dimensions_of_bonding": 3, "is_polar": false, "nearest_neighbours_Å": {"Ag–Sn": 2.83, "Ba–Ag": 3.51}, "neighbours": {"Ba": "6 Ag (2 at 3.51 and 4 at 3.53 Å), 10 Sn (4 at 3.70, 2 at 3.86 and 4 at 3.87 Å) and 1 Ba at 4.34 Å", "Ag": "5 Sn (1 at 2.83, 2 at 2.86 and 2 at 3.16 Å), 1 Ag at 2.99 Å and 3 Ba (1 at 3.51 and 2 at 3.53 Å)", "Sn1": "4 Ag at 2.83 Å, 4 Sn at 3.21 Å and 4 Ba at 3.86 Å [icosahedron]", "Sn2": "4 Ag (2 at 2.86 and 2 at 3.16 Å), 3 Sn (1 at 3.17 and 2 at 3.21 Å) and 4 Ba (2 at 3.70 and 2 at 3.87 Å)"}, "lowest_mixture_of_other_formulas": [{"formula": "Ba2Ag3Sn5", "space_group": "Ibam", "share_of_atoms": 0.909, "formation_energy_eV_per_atom": -0.437, "structure_is_from": "Alexandria"}, {"formula": "Ag", "share_of_atoms": 0.091}], "energy_above_that_mixture_meV_per_atom": 117}, "notes_on_the_results": {"notes": ["No lower state came from starting with parallel or opposed spins."]}, "run_times": {"relaxation_and_ground_state": ["The learned potential PET-MAD, first guess at the structure, which DFT may not use (11 atoms): 16 s on 4 vCPUs (AMD EPYC).", "r²SCAN single point, 9 runs (11 atoms): from 19 s (144 k-points, light settings) to 69 s (144 k-points, spin-polarised, light settings) on 4 vCPUs (Intel Xeon), summing to 5.8 min.", "r²SCAN single point, 3 runs (spin-polarised, light settings): from 7 s (11 atoms, 144 k-points) to 25 s (22 atoms, 72 k-points) on 16 vCPUs, summing to 47 s.", "r²SCAN relaxation, 2 runs (11 atoms): 15 s (144 k-points, 7 steps) and 17 s (288 k-points, 5 steps) on 16 vCPUs.", "r²SCAN single point with band energies (11 atoms, 144 k-points, bands at 136 k-points): 9 s on 16 vCPUs (AMD EPYC).", "r²SCAN single point with density of states (11 atoms, 75 k-points, 600-point k-mesh for the density of states): 19 s on 16 vCPUs (Intel Xeon).", "r²SCAN+SOC single point with density of states (11 atoms, 75 k-points, 600-point k-mesh for the density of states): 83 s on 16 vCPUs (Intel Xeon).", "Together these used 75 vCPU-minutes."]}}